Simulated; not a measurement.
{"subject": "Segregation of P in place of Ru to the coincidence interface of RuAl(110) with Ti(0001)", "series": ["Guests in place of Ru at the coincidence interface of RuAl(110) with Ti(0001), in which the guest changes", "P in place of Ru at the interfaces of RuAl (CsCl type), in which the other material or the faces that meet changes"], "method": "Plane-wave PAW r²SCAN, at a cutoff of 450 eV, with no spin–orbit coupling, zero-point energy or entropy. The periodic cell has 192 sites and one guest for every 1.26 nm² of the interface, 9.9 Å from its images. Its size is fixed, and its second interface, whose atoms are held, is 12.8 Å away across the RuAl. The learned potential PET-MAD proposed forms at the interface from 85 starts. r²SCAN relaxed 15 of those forms, mostly the likeliest to be lowest. The perfect crystal, in a cell of 128 sites, was searched likewise. Throughout, the perfect crystal included, the guest replaces one Ru atom. It may prefer another sort of site, which isn't compared here. A guest beside a vacancy wasn't tried, and a large one may lie lower there. Nor was it tried on the sites of the Ti or inside that, where it may lie lower. Relaxations ran to 0.015 eV/Å, looser than the program's default, on 3 k-points with a Gaussian smearing of 0.25 eV. Each energy is a single point on 20 k-points, at a smearing of 0.15 eV, with a search for lower electronic states, extrapolated to no smearing. In those the program solves a few k-points and interpolates to the rest, which isn't its default, and the search's trials take a coarser mesh. The other cells' meshes are about as dense. The other methods are such single points on r²SCAN's lowest structures, scaled to their own volume of RuAl: PBEsol (360 eV, lengths × 0.9975) and RPBE (360 eV, lengths × 1.0131). Neighbours are an element's atoms up to 1.25 times as far as its nearest. A Bader charge is left out where the program warned that the basins are ill-defined. A segregation energy is a form's energy less that of the guest's lowest form in the perfect crystal, so a negative one means that the interface binds it. The perfect crystal's lowest form was also relaxed in r²SCAN in a cell of 432 sites. That changes its lowest energy by -0.10 eV in r²SCAN, and the segregation energies count from there. PBEsol and RPBE take r²SCAN's change. Whether the guest would dissolve or precipitate isn't tested.", "known_errors": "In our tests on 6 cases at interfaces, twice the area moved the lowest segregation energy by 0.04 eV on average (8% of the mean size, and at most 0.11 eV), and the change in the work of separation by 0.07 eV on average (8% of the mean size, and at most 0.18 eV). Harder searches on other potentials found a form over 0.05 eV lower, in the bulk or at the interface, in none of 20 random cases, and on the faces in 4 of 20. None of those tests had a compound wire or SiO2. ", "lab_check": "Too few measurements could be compared to pass or fail our segregation energies at interfaces. Against the only one, a loosely measured enthalpy at Al's interface with Al₂O₃, r²SCAN bound the guest too weakly, by 57% of the measured size.", "clean_interface": {"method": "r²SCAN", "surface_cells_of_wire_and_partner": [10, 18], "angle_between_their_shortest_lattice_vectors_deg": 5.3, "wire_strain_percent": 0, "partner_principal_strains_percent": [-2.2, -4.2], "wire_thickness_A": 12.8, "partner_thickness_A": 9.5, "wire_atoms_in_a_full_layer": 20, "wire_atoms_added_at_the_interface": 0, "wires_outer_layers": [{"atoms": 20, "spacing_from_the_partners_first_layer_A": 2.24}], "pairs_across_the_interface": {"Al-Ti": {"shortest_A": 2.73, "within_3.37_A": {"pairs_per_nm2": 25.4, "mean_A": 2.95}}, "Ru-Ti": {"shortest_A": 2.46, "within_3.67_A": {"pairs_per_nm2": 31.8, "mean_A": 2.91}}}, "work_of_separation_J_m2": 4.82, "work_of_parting_one_layer_within_the_wire_J_m2": 4.22, "found_by": "learned potentials' searches over translations and the number of the wire's formula units, with the lowest forms relaxed in r²SCAN. The orientation and termination were chosen, and the interface was kept sharp."}, "in_the_perfect_crystal": [{"form": "in place of Ru", "r²SCAN": {"site_without_the_guest": {"neighbours": "8 Al at a mean 2.58 Å and 6 Ru at a mean 2.98 Å", "Voronoi_volume_A3": 13.3}, "guest_to_neighbours_A": {"Al": [2.57, 2.65, 2.66, 2.7, 2.73, 2.78, 2.79, 2.87], "Ru": [2.71, 2.78, 2.8, 3.04, 3.06, 3.12]}, "guest_Voronoi_volume_A3": 14.4, "largest_move_of_the_host_A": 0.19, "guest_Bader_charge_e": -1.28}}], "at_the_interface": [{"form": "in place of Ru, 0.9 Å from the plane", "such_places_per_nm2": 0.79, "r²SCAN": {"site_without_the_guest": {"neighbours": "2 Ti at a mean 2.51 Å, 6 Al at a mean 2.65 Å and 4 Ru at a mean 3.07 Å", "Voronoi_volume_A3": 14.1}, "guest_off_that_site_A": 0.5, "guest_to_neighbours_A": {"Ru": [2.43, 2.91], "Al": [2.44, 2.62, 2.63, 2.93, 2.95], "Ti": [2.57, 2.58, 2.81]}, "guest_Voronoi_volume_A3": 14.5, "largest_move_of_the_host_A": 0.24, "segregation_energy_eV": -0.33}}, {"form": "in place of Ru, 1.0 Å from the plane", "such_places_per_nm2": 0.79, "r²SCAN": {"site_without_the_guest": {"neighbours": "2 Ti at a mean 2.51 Å, 6 Al at a mean 2.65 Å and 4 Ru at a mean 3.07 Å", "Voronoi_volume_A3": 14.1}, "guest_off_that_site_A": 0.57, "guest_to_neighbours_A": {"Al": [2.4, 2.62, 2.63, 2.92, 2.99], "Ru": [2.43, 2.89], "Ti": [2.52, 2.59, 2.87]}, "guest_Voronoi_volume_A3": 14.5, "largest_move_of_the_host_A": 0.31, "segregation_energy_eV": -0.3}}, {"form": "in place of Ru, 3.3 Å from the plane", "such_places_per_nm2": 0.79, "r²SCAN": {"site_without_the_guest": {"neighbours": "8 Al at a mean 2.57 Å and 6 Ru at a mean 3.04 Å", "Voronoi_volume_A3": 13.3}, "guest_off_that_site_A": 0.42, "guest_to_neighbours_A": {"Al": [2.49, 2.53, 2.71, 2.72, 2.76, 2.76, 2.87, 2.91], "Ru": [2.49, 2.49, 2.82, 2.98]}, "guest_Voronoi_volume_A3": 14.0, "largest_move_of_the_host_A": 0.25, "guest_Bader_charge_e": -1.26, "segregation_energy_eV": -0.27}}, {"form": "in place of Ru, 3.3 Å from the plane", "such_places_per_nm2": 0.79, "r²SCAN": {"site_without_the_guest": {"neighbours": "8 Al at a mean 2.57 Å and 6 Ru at a mean 3.02 Å", "Voronoi_volume_A3": 13.2}, "guest_off_that_site_A": 0.41, "guest_to_neighbours_A": {"Ru": [2.49, 2.49, 2.85, 2.95], "Al": [2.49, 2.52, 2.71, 2.73, 2.75, 2.76, 2.85, 2.9]}, "guest_Voronoi_volume_A3": 14.0, "largest_move_of_the_host_A": 0.26, "guest_Bader_charge_e": -1.26, "segregation_energy_eV": -0.22}}, {"form": "in place of Ru, 3.3 Å from the plane", "such_places_per_nm2": 0.79, "r²SCAN": {"site_without_the_guest": {"neighbours": "8 Al at a mean 2.57 Å and 6 Ru at a mean 3.02 Å", "Voronoi_volume_A3": 13.2}, "guest_off_that_site_A": 0.41, "guest_to_neighbours_A": {"Al": [2.48, 2.54, 2.71, 2.71, 2.77, 2.77, 2.85, 2.91], "Ru": [2.5, 2.5, 2.81, 3.0]}, "guest_Voronoi_volume_A3": 14.0, "largest_move_of_the_host_A": 0.29, "guest_Bader_charge_e": -1.26, "segregation_energy_eV": -0.22}}, {"form": "in place of Ru, 1.1 Å from the plane", "such_places_per_nm2": 0.79, "r²SCAN": {"site_without_the_guest": {"neighbours": "2 Ti at a mean 2.50 Å, 6 Al at a mean 2.61 Å and 4 Ru at a mean 3.01 Å", "Voronoi_volume_A3": 13.6}, "guest_to_neighbours_A": {"Al": [2.59, 2.63, 2.63, 2.65, 2.72, 2.75], "Ti": [2.62, 2.63], "Ru": [2.7, 2.77, 2.82, 2.92]}, "guest_Voronoi_volume_A3": 13.9, "largest_move_of_the_host_A": 0.17, "segregation_energy_eV": -0.22}}, {"form": "in place of Ru, 0.9 Å from the plane (the roomiest site)", "such_places_per_nm2": 0.79, "r²SCAN": {"site_without_the_guest": {"neighbours": "3 Ti at a mean 2.68 Å, 6 Al at a mean 2.65 Å and 4 Ru at a mean 3.08 Å", "Voronoi_volume_A3": 14.2}, "guest_off_that_site_A": 0.44, "guest_to_neighbours_A": {"Ru": [2.45, 3.01], "Al": [2.47, 2.57, 2.65, 2.92, 2.93, 3.08], "Ti": [2.56, 2.62, 2.77]}, "guest_Voronoi_volume_A3": 14.5, "largest_move_of_the_host_A": 0.2, "segregation_energy_eV": -0.18}}, {"form": "in place of Ru, 3.3 Å from the plane (the tightest site)", "such_places_per_nm2": 0.79, "r²SCAN": {"site_without_the_guest": {"neighbours": "8 Al at a mean 2.57 Å and 6 Ru at a mean 3.01 Å", "Voronoi_volume_A3": 13.1}, "guest_off_that_site_A": 0.43, "guest_to_neighbours_A": {"Al": [2.47, 2.51, 2.72, 2.74, 2.76, 2.76, 2.76, 2.93], "Ru": [2.5, 2.5, 2.88, 2.93]}, "guest_Voronoi_volume_A3": 13.8, "largest_move_of_the_host_A": 0.24, "guest_Bader_charge_e": -1.25, "segregation_energy_eV": -0.06}}], "lowest_form": {"segregation_energy_eV": {"r²SCAN": -0.33, "PBEsol": -0.42, "RPBE": -0.38}, "agreement": "The methods agree on the sign. In r²SCAN, PBEsol and RPBE the interface binds the guest. They span 0.09 eV, or 21% of the largest."}, "cohesion": {"method": "The cell is parted between its two materials by 13 Å of vacuum, with a dipole correction, and relaxed. The change in the work of separation is the guest's energy on the faces less that in its lowest form at the interface (Rice and Wang's measure), so a positive one strengthens it and a negative one embrittles it. This is ideal brittle parting, with no plasticity, and it matters only as far as the guest gathers there. r²SCAN relaxed 3 of the potential's forms on the faces. The two materials stay joined at the cell's second interface.", "lab_check": "This sort missed its lab check, of the sign of a guest's effect on adhesion. With the guest in the lowest form that counted on either face, r²SCAN (in some cases r²SCAN+rVV10) had the right sign in 12 of 13 cases where it lowers a measured adhesion, and in 6 of 11 where it raises one (3 of 11 before we found values on oxides' faces unsound, and stopped counting them). With the guest kept on the wire's face those were 9 of 13 and 9 of 11. Most of the measurements are loose, and a bare face can be far more reactive than a real one.", "doubts": ["Some of these results are doubtful; see the notes after them."], "with_the_guest_on_the_face_of_the_wire": {"form": "in place of Ru, 0.2 Å beneath the outermost plane of the face of RuAl", "r²SCAN": {"site_without_the_guest": {"neighbours": "6 Al at a mean 2.58 Å and 4 Ru at a mean 2.98 Å"}, "guest_to_neighbours_A": {"Al": [2.56, 2.57, 2.73, 2.73, 2.74, 2.75], "Ru": [2.76, 2.76, 2.79, 2.8]}, "largest_move_of_the_host_A": 0.2, "guest_Bader_charge_e": -1.27, "change_in_work_function_eV": -0.02, "segregation_energy_eV": -2.0}, "change_in_work_of_separation_eV_per_guest": {"r²SCAN": -1.67, "PBEsol": -1.55, "RPBE": -1.44}, "at_this_coverage": {"r²SCAN": {"J_m2": -0.21, "percent_of_the_clean_work": -4.4}}, "agreement": "The methods agree on the sign. In r²SCAN, PBEsol and RPBE it lowers the work of this parting, which isn't the easiest. They span 0.23 eV, or 14% of the largest."}, "with_the_guest_on_the_face_of_the_other_material": {"form": "1.6 Å beyond the outermost plane of the face of Ti, with one Ru site left empty on the other face", "r²SCAN": {"site_without_the_guest": {"neighbours": "6 Al at a mean 2.58 Å and 4 Ru at a mean 2.98 Å"}, "guest_to_neighbours_A": {"Ti": [2.4, 2.4, 2.62, 2.63]}, "largest_move_of_the_host_A": 0.42, "change_in_work_function_eV": 0.26, "segregation_energy_eV": -2.5}, "change_in_work_of_separation_eV_per_guest": {"r²SCAN": -2.18, "PBEsol": -2.0, "RPBE": -2.1}, "at_this_coverage": {"r²SCAN": {"J_m2": -0.28, "percent_of_the_clean_work": -5.8}}, "agreement": "The methods agree on the sign. In r²SCAN, PBEsol and RPBE it lowers the work of separation of the interface. They span 0.18 eV, or 8% of the largest."}, "notes_on_the_results": {"doubts": ["In r²SCAN, PBEsol and RPBE, on the faces, the cell without the guest is magnetic, and the guest can change its moments.", "The clean RuAl parts more easily within itself, so this isn't where the joint would break, and its own atoms may also gain by staying on the other face."]}}, "structure": {"about": "The lowest form at the interface, relaxed in r²SCAN, in Å, from the guest outwards. The interface is normal to z.", "cell": [[8.948, 4.218, 0.0], [-2.983, 12.655, 0.0], [-0.149, -0.954, 22.234]], "atoms": "P 0.00 0.00 0.00; Ru -2.43 0.18 0.01; Al -1.14 -2.14 -0.23; Ti 0.10 1.61 2.00; Ti 1.07 -1.14 2.05; Al -1.11 2.35 -0.35; Al -1.09 0.17 -2.39; Ti -1.59 -0.77 2.18; Ru 0.46 -1.87 -2.18; Al 2.13 -1.98 -0.29; Al 1.92 2.22 -0.31; Al 2.03 0.16 -2.31; Ru 0.46 2.26 -2.34; Ru 3.57 0.15 0.01; Ti 2.97 1.43 2.08; Ru -2.51 -1.94 -2.28; Ti -2.68 1.89 2.13; Ru 0.55 -4.00 0.01; Ru -2.52 2.26 -2.31; Ti -0.59 -3.49 2.19; Ru 0.46 4.30 -0.07; Ru 0.49 0.17 -4.37; Al -3.98 -1.94 -0.25; Ti 3.81 -1.31 2.06; Ti 1.37 0.59 4.30; Al -4.01 0.14 -2.26; Ru 3.48 -1.95 -2.32; Al -4.03 2.26 -0.27; Ru 3.45 2.25 -2.27; Ti -1.41 0.89 4.43; Al -0.99 -4.05 -2.25; Ti -1.10 4.19 1.94; Ti 1.78 3.94 1.99; Ti 2.20 -3.73 2.00; Ti -0.30 -1.77 4.48; Ti -4.33 -0.43 2.15; Ru -2.53 -4.17 0.05; Al -1.00 -1.94 -4.41; Al 1.98 -4.04 -2.27; Al -1.02 4.39 -2.30; Ru -2.53 4.39 -0.09; Al -1.03 2.26 -4.45; Ru -2.54 0.15 -4.42; Ti -3.31 -3.20 2.21; Al 1.97 -1.94 -4.40; Al 1.98 4.37 -2.27; Al 1.99 2.26 -4.43; Ti 0.23 3.21 4.32; Ru 3.52 -4.08 -0.07; Al 5.01 -2.03 -0.31; Ti 2.48 -2.01 4.43; Ru 3.46 4.32 0.01; Ru 3.48 0.15 -4.40; Ti -3.10 -1.51 4.47; Ru 0.49 -4.02 -4.35; Ti 4.17 0.35 4.46; Al -3.97 -4.07 -2.29; Ti 3.06 2.99 4.40; Ti -2.61 3.49 4.36; Ru 0.48 4.36 -4.38; Ti -4.00 4.38 1.95; Al -0.94 -6.17 -0.26; Ti -4.20 1.12 4.50; Al -4.01 -1.96 -4.42; Ti 0.87 -4.32 4.47; Al -3.99 4.38 -2.31; Al -4.01 2.27 -4.43; Ti 0.59 -5.98 2.23; Ti -1.95 -4.12 4.51; Ru -2.48 -4.05 -4.37; Al -0.99 6.47 -0.22; Ti -2.31 -5.76 2.13; Al -1.01 0.15 -6.48; Ru 0.51 -6.15 -2.27; Ti 5.06 -3.91 1.95; Ru -2.50 4.38 -4.40; Al 1.98 6.45 -0.23; Al 1.98 0.15 -6.49; Ru 0.49 -1.95 -6.52; Al 4.98 -4.07 -2.30; Ti 0.51 6.44 2.24; Ru 0.49 6.48 -2.26; Ru 3.48 -4.05 -4.38; Ru 0.48 2.26 -6.53; Al 4.98 -1.95 -4.43; Ru -5.46 4.37 -0.08; Ti 1.17 -0.96 6.83; Ti 0.01 1.58 6.84; Ru -2.47 -6.16 -2.29; Ru 3.46 4.37 -4.38; Ti -1.64 -0.73 6.89; Ti 5.29 -2.22 4.43; Ru -2.50 -1.96 -6.53; Ti 3.66 -4.54 4.41; Ru -2.51 2.26 -6.53; Ti 1.89 5.53 4.48; Ti -0.96 5.77 4.50; Ti 3.41 6.27 2.21; Ti 2.81 1.37 6.81; Al -0.99 -6.16 -4.41; Al -4.02 0.15 -6.50; Ru 3.47 -1.95 -6.53; Ti -2.80 1.78 6.91; Ru 3.47 6.47 -2.28; Ti -0.50 -3.34 6.92; Al -1.00 -4.06 -6.47; Ru 3.46 2.26 -6.54; Al 1.98 -4.06 -6.46; Al -1.01 4.37 -6.50; Al -1.00 6.49 -4.40; Ti -5.45 3.70 4.38; Ti 3.96 -1.23 6.87; Al 1.96 4.37 -6.49; Ti -0.84 -6.66 4.47; Ti -1.16 4.14 6.83; Ti 1.69 3.93 6.85; Al 1.97 6.48 -4.40; Ti 2.28 -3.61 6.87; Al 4.97 0.15 -6.49; Ti -4.43 -0.53 6.89; Ti -3.30 -3.08 6.88; Ru -5.47 4.38 -4.39; Ru 0.48 0.15 -8.60; Al -3.98 4.38 -6.50; Al -1.01 -1.95 -8.64; Ru -2.52 0.15 -8.59; Ru 0.49 -6.17 -6.51; Al -1.01 2.26 -8.64; Ti -4.03 4.36 6.84; Al 1.98 -1.95 -8.65; Al 4.97 -4.06 -6.49; Al 1.96 2.26 -8.66; Ru 0.48 6.48 -6.51; Ti 0.63 -5.98 6.97; Ti -2.18 -5.72 6.93; Ru 3.47 0.15 -8.62; Ti 1.46 0.73 9.17; Ru -2.49 -6.17 -6.53; Ti 5.07 -3.86 6.84; Ti -0.25 -1.66 9.25; Ti -1.35 0.98 9.32; Ti 0.48 6.44 6.97; Ru 0.51 -4.06 -8.59; Ti 0.26 3.23 9.10; Ru 0.47 4.36 -8.63; Ti 2.46 -2.00 9.17; Al -4.00 -1.96 -8.65; Al -4.00 2.26 -8.61; Ru 3.46 6.48 -6.52; Ti -3.00 -1.43 9.26; Ru -2.49 -4.06 -8.61; Ti 3.32 6.21 6.95; Ru -2.50 4.37 -8.65; Ti 4.20 0.46 9.13; Ti -2.65 3.44 9.09; Ru 3.49 -4.06 -8.60; Ti 3.14 3.00 9.18; Al 4.97 -1.95 -8.65; Ru 3.44 4.36 -8.61; Ti 0.74 -4.38 9.26; Ti -2.02 -4.11 9.23; Ti -4.21 1.15 9.38; Al -1.07 0.16 -10.58; Al -0.99 -6.17 -8.63; Ti 5.21 -2.28 9.18; Al 1.95 0.16 -10.63; Al -1.00 6.48 -8.61; Ti 3.52 -4.62 9.22; Al 1.97 6.48 -8.60; Ti -1.04 5.70 9.39; Ti 1.85 5.53 9.40; Ru 0.50 -1.95 -10.93; Ru -5.47 4.38 -8.63; Ru 0.45 2.21 -10.91; Ti -5.55 3.62 9.13; Al -4.05 0.17 -10.60; Ru -2.54 2.23 -10.84; Ru -2.51 -1.93 -10.93; Al -0.95 -4.06 -10.59; Al 2.04 -4.08 -10.59; Ti -0.93 -6.74 9.32; Al -1.02 4.36 -10.69; Al 1.93 4.36 -10.65; Ru 3.49 -1.97 -10.97; Ru 3.45 2.27 -10.95; Al 4.97 0.16 -10.64; Al -3.97 4.38 -10.68; Al 5.01 -4.07 -10.63; Ru 0.52 -6.15 -10.85; Ru 0.51 6.48 -10.82; Ru -2.46 -6.13 -10.93; Ru 3.46 6.47 -10.82"}, "run_times": ["relaxations with the learned potential PET-MAD, which propose the guest's sites, 3 runs (128 to 192 atoms): 92 to 391 s each on 16 vCPUs (AMD EPYC, Intel Xeon).", "r²SCAN relaxation, 21 runs (128 to 192 atoms): 60 to 1,558 s each on 8 vCPUs (AMD EPYC, AMD EPYC 9755, Intel Xeon).", "r²SCAN single point, with a search for lower electronic states, in the DFT code, 3 runs (128 to 192 atoms): 162 to 1,565 s each on 16 vCPUs (AMD EPYC).", "PBEsol stresses of the perfect crystal, for its lattice, in the DFT code (2 atoms): 5 s on 16 vCPUs (AMD EPYC).", "PBEsol single point, with a search for lower electronic states, in the DFT code, 4 runs (128 to 192 atoms): 17 to 47 s each on one H200.", "RPBE stresses of the perfect crystal, for its lattice, in the DFT code (2 atoms): 5 s on 16 vCPUs (AMD EPYC).", "RPBE single point, with a search for lower electronic states, in the DFT code, 3 runs (128 to 192 atoms): 16 to 33 s each on one H200.", "RPBE single point, with a search for lower electronic states, in the DFT code, 4 runs (128 to 192 atoms): 21 to 35 s each on one H100.", "r²SCAN single point, with a search for lower electronic states, in the DFT code, 13 runs (128 to 432 atoms): 31 to 188 s each on one H100.", "PBEsol single point, with a search for lower electronic states, in the DFT code, 3 runs (192 atoms): 47 to 64 s each on one H100.", "r²SCAN relaxation (192 atoms): 27 s on one H200.", "r²SCAN relaxation, 5 runs (192 to 432 atoms): 22 to 60 s each on one H100.", "r²SCAN relaxation, in which at least one calculation stopped for want of memory: 1,340 s on 16 vCPUs (Intel Xeon 6975P-C).", "r²SCAN single point, with a search for lower electronic states, in the DFT code, 2 runs (128 to 192 atoms): 28 to 59 s each on one H200."]}